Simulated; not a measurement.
{"property": "capture of carriers at a defect's level", "host": "β-Si₃N₄", "formula": "Si3N4", "space_group": "P6_3/m", "defect": "B on a site of Si next to P on a site of Si", "symbol": "B_Si–P_Si", "level": "(-2/-3)", "series": ["Capture at the levels of B_Si–P_Si in β-Si₃N₄", "Capture at the (-2/-3) level of B_Si in β-Si₃N₄, alone and with a neighbouring defect", "Capture at the (-2/-3) level of P_Si in β-Si₃N₄, alone and with a neighbouring defect"], "method": "Every value is calculated by DFT, and not measured, in our plane-wave PAW DFT code. Each is under its method's name: the screened hybrid HSE06; DD-r²SCAN, which is r²SCAN with a share of 1/ε∞ = 0.248 of unscreened exact exchange; the middle-range hybrid HISS; or plain r²SCAN, whose gap is too narrow. The cell has 168 sites, on r²SCAN's lattice, with one mean-value k-point and smooth cutoffs centred on 480 eV (HSE06 and HISS) and 510 eV (DD-r²SCAN and r²SCAN). Each charge's start came from a search of many sites, shapes and spins in r²SCAN and HSE06, on an earlier build. HSE06 relaxed those starts. To find two states that a downhill path joins, one charge's structure is then given the other charge and relaxed. Each method relaxed both states at those spins, and followed each along the line through the minima, with closed shells kept unpolarised. Lower electronic states were searched for at both minima's structures, and not at the other points. The points take a looser SCF tolerance than the default, which moved a test's energy by under 0.2 meV. Where the carrier leaves its orbital on the defect, the difference of the two curves is extended as a straight line. Levels have Kumagai and Oba's correction (Phys. Rev. B 89, 195205), and count from that method's own band edges. The ions beyond the cell are added, as a second vibration that a point charge displaces, to the relaxation energies, Huang–Rhys factors, light, barriers and cross-sections. Cross-sections follow Alkauskas, Yan and Van de Walle (Phys. Rev. B 90, 075202), on each method's anharmonic curves. All take HSE06's electron–phonon coupling with the bands within 26 meV of the edge, uncorrected for the cell's charge, and a point charge's Sommerfeld factor at HSE06's harmonic mean mass. That analysis is by our own code. There is no spin–orbit coupling, dispersion term, vibrational entropy or narrowing of the gap by vibrations.", "lab_check": {"result": "This kind missed most of the marks that were set before it was compared with measurements. Only its levels passed. The figures are HSE06's, mostly for Si, Ge and GaN, and no gate oxide or silicon nitride was checked.", "levels": "Passed in HSE06 and DD-r²SCAN, and missed in the other two. 55 of 57 were found, and missed by 0.13 eV on average (10% of the gap), and by up to 0.67. DD-r²SCAN's missed by 0.13, HISS's by 0.18 and r²SCAN's by 0.28. Differences within a host missed by 0.14 eV, which is 90% of their mean size, though those over 0.2 eV had the right sign in 93% of pairs. The only three in oxides (Ga₂O₃ and ZnO) were all about 0.4 eV too shallow (34 to 71% of their depth). HSE06's gaps of GaN and AlN are 8% too narrow, and the other hybrids' 5 to 16% too wide. Oxides' gaps may be further off.", "relaxation_energies": "Missed. 20 were too large by 0.17 eV on average (53% of the measured mean), as an offset and not a factor, and the other hybrids' were larger still. In GaN about 0.07 eV of that comes from how the measured ones are defined. Changes within a host were good to 28%, and those over 0.1 eV had the right sign in 96% of pairs. Ten phonon energies were 37% too low, largely as they leave out the ions beyond the cell.", "light": "Missed. All 16 energies were too low, by 0.45 eV on average (17%; DD-r²SCAN's missed by 12% and HISS's by 11%) and by up to 1.3 in ZnO, though changes over 0.2 eV within a host all had the right sign. Ten widths in GaN were within 11% on average, but their order was unreliable.", "cross_sections": "Missed badly. 30 of 44 got a value. The 16 that release under three times their relaxation energy were off by a median factor of 10, and by up to 10⁵. The other 14 were off by a median factor of about 6,000, and by up to 10¹⁰ or more, nearly all too low, as were all 7 at attractive centres.", "barriers": "Missed. The cross-sections' own had a value for only 11, which missed by 0.02 eV on average, or as much as their size. Of the 16 classical barriers on the curves, 8 were under 0.1 eV, and the rest were 0.12 to 2.3 eV. So a high barrier or a small cross-section here doesn't show that the real capture is slow."}, "known_error": "A random sample, of 69 levels of 25 defects, was repeated in HSE06 in a cell about twice as large, at one k-point. In gaps over 2 eV the levels moved by 0.3% of the gap on average, the relaxation energies by 1.5% of their mean and the barriers by 5% of theirs. In narrower gaps those were 1.3%, 7% and 27%, the last mostly in a few cases. Cross-sections typically moved under twofold, but at worst by over 10⁵ (in Ge). By the later, fuller set of those repeats, about one in nine distances between the minima, and one in seven Huang–Rhys factors, moved by 10% or more. Searching 26 crossings in all coordinates changed their barriers by about 20% of their mean, and lowered 5 by over 0.1 eV. In a small cell, VASP's HSE06 repeated 172 sums of the two relaxation energies to 0.3% of their mean in the wider gaps, and to 0.5% in the narrower. In one more it ended in another electronic state, and was 55% higher. A barrier that rests on an extended curve is rough. Searching 61 defects again, with three times the random moves, found a lower state at 7 of their 183 stable charges (4%).", "definitions": "Q is the mass-weighted distance along the straight line from the higher charge's minimum (x = 0) to the lower's (x = 1). A charge's relaxation energy is its energy at the other's structure above its own minimum. Its phonon energy is from the cell's curvature along Q about that minimum, and its Huang–Rhys factor counts the phonons in its relaxation. A barrier on the curves is the least classical energy at which the two states meet, with the carrier at its band's edge. Tunnelling or a crossing off the line can make a real activation energy far lower, and a repulsive centre's field adds to it. Marcus's is (released − λ)²/4λ, for the mean relaxation energy λ, where the two are within twofold. A capture is inverted if it releases more than the final charge's relaxation energy. Light's energies are vertical ones, between the level and that band's edge. They're given where they lie in the gap and both charges keep the carrier on the defect, and don't show that it glows. A width is at half height, for a Gaussian. It takes one vibration along the line for all those in the cell, and so is narrower than they would give wherever soft and stiff ones both take part. A cross-section is for direct capture by many phonons alone, into one final structure, and is the coefficient over √(3kT/m), with the density-of-states mass. It leaves out capture through excited or hydrogen-like states, other vibrations, Auger capture and light, so a real one can be far larger. The carrier is taken to be in its band, though many oxides trap holes by themselves. A host's atom between the sites, with an empty site beside it, has sometimes just swung aside by about 1 Å, with its bonds whole. A small v is a vacancy.", "notes_with_values_in_HSE06_unless_they_name_another_method": ["Some of these results are doubtful; see the notes after them."], "band_gap_eV": {"HSE06": 5.77, "DD-r²SCAN": 6.95, "HISS": 6.62, "r²SCAN": 4.99}, "level_above_valence_band_eV": {"HSE06": 5.61, "DD-r²SCAN": 6.09, "HISS": 6.15, "r²SCAN": 4.89}, "distance_between_the_minima_u½Å": {"HSE06": 3.17, "DD-r²SCAN": 3.25, "HISS": 3.31, "r²SCAN": 3.1}, "longest_move_of_an_atom_Å": {"HSE06": 0.46, "DD-r²SCAN": 0.46, "HISS": 0.47, "r²SCAN": 0.44}, "part_of_each_relaxation_energy_from_ions_beyond_the_cell_eV": 0.21, "states": [{"charge": -2, "net_spin_μB": 0, "structure_in_HSE06": "One P lies between the sites, with 3 N at 1.70 to 1.81 Å. One B lies on a 4-fold site of Si, with 4 N at 1.58 to 1.62 Å. A 4-fold site of Si is empty, 1.43 Å from the P and 3.12 Å from the B. Those two atoms are 2.75 Å apart.", "relaxation_energy_eV": {"HSE06": 1.95, "DD-r²SCAN": 2.02, "HISS": 2.14, "r²SCAN": 1.81}, "phonon_energy_meV": {"HSE06": 63, "DD-r²SCAN": 63, "HISS": 66, "r²SCAN": 61}, "Huang_Rhys_factor": {"HSE06": 29.0, "DD-r²SCAN": 30.0, "HISS": 31.0, "r²SCAN": 28.0}}, {"charge": -3, "net_spin_μB": 1, "structure_in_HSE06": "One P lies between the sites, with 2 N at 1.70 to 1.77 Å. One B lies on a 4-fold site of Si, with 4 N at 1.55 to 1.63 Å. A 4-fold site of Si is empty, 1.72 Å from the P and 3.19 Å from the B. Those two atoms are 2.60 Å apart.", "relaxation_is_a_rough_one_from_an_extended_curve_in": "HSE06, DD-r²SCAN, HISS and r²SCAN", "relaxation_energy_eV": {"HSE06": 1.65, "DD-r²SCAN": 1.94, "HISS": 2.01, "r²SCAN": 1.58}, "phonon_energy_meV": {"HSE06": 34, "DD-r²SCAN": 35, "HISS": 36, "r²SCAN": 34}, "Huang_Rhys_factor": {"HSE06": 44.0, "DD-r²SCAN": 51.0, "HISS": 52.0, "r²SCAN": 42.0}}], "electron_capture": {"reaction": "B_Si–P_Si(-2) + e⁻ → B_Si–P_Si(-3)", "centre": "repulsive", "energy_released_eV": {"HSE06": 0.16, "DD-r²SCAN": 0.86, "HISS": 0.47, "r²SCAN": 0.1}, "Marcus's_barrier_eV": {"HSE06": 0.38, "DD-r²SCAN": 0.16, "HISS": 0.31, "r²SCAN": 0.38}, "absorbed_light_that_frees_the_carrier_eV": {"HSE06": 2.11, "DD-r²SCAN": 2.88, "HISS": 2.61, "r²SCAN": 1.91}, "doubts_on_the_cross_section": "A point charge overstates the repulsion of so heavy or weakly screened a carrier.", "direct_multiphonon_cross_section_at_300_K_cm²": {"HSE06": "under 1e-24", "DD-r²SCAN": 1.5e-23, "HISS": "under 1e-24", "r²SCAN": "under 1e-24"}, "in_HSE06": {"coupling_eV_per_u½Å": 0.013, "coupling_taken_at": "B_Si–P_Si(-3)", "Sommerfeld_factor_at_300_K": 1.1e-05}}, "hole_capture": {"reaction": "B_Si–P_Si(-3) + h⁺ → B_Si–P_Si(-2)", "centre": "attractive", "energy_released_eV": {"HSE06": 5.61, "DD-r²SCAN": 6.09, "HISS": 6.15, "r²SCAN": 4.89}, "barrier_on_the_curves_eV": {"HSE06": "not found, as the level stops moving", "DD-r²SCAN": "not found, as the level stops moving", "HISS": "not found, as the level stops moving", "r²SCAN": "not found, as the level stops moving"}, "Marcus's_barrier_eV": {"HSE06": 2.02, "DD-r²SCAN": 2.14, "HISS": 2.01, "r²SCAN": 1.51}, "emitted_light_eV": {"HSE06": 3.66, "DD-r²SCAN": 4.07, "HISS": 4.01, "r²SCAN": 3.08}, "its_width_at_0_K_eV": {"HSE06": 0.58, "DD-r²SCAN": 0.59, "HISS": 0.59, "r²SCAN": 0.57}, "no_cross_section": "The curves give none."}, "agreement_between_methods": {"the_level_lies": {"in the gap's upper half": "HSE06, DD-r²SCAN, HISS and r²SCAN"}, "the_electron's_capture_is": {"not inverted": "HSE06, DD-r²SCAN, HISS and r²SCAN"}, "the_hole's_capture_is": {"inverted": "HSE06, DD-r²SCAN, HISS and r²SCAN"}, "range_of_λ_among_the_hybrids_as_percent_of_its_mean": 14}, "atoms_in_HSE06": {"orbital_that_takes_the_carrier": "By Löwdin's projections at x = 0.5 and one k-point, which can make like atoms differ, it has 58% on P1 (mostly p) and 14% on N5 (mostly p), and 3% on the half of the atoms that is furthest from the defect.", "bonds_and_near_distances_that_change_most_Å_from_-2_to_-3": ["N5–P1 1.813 → 2.626", "Si1–N5 1.737 → 1.626", "N5–Si2 1.735 → 1.630", "N3–B1 1.618 → 1.554", "Si3–N9 1.744 → 1.706", "Si2–N8 1.741 → 1.778"], "columns": "atom | place at x = 0, in Å from the defect's middle | move to x = 1, in Å | moments at x = 0 and 1, in μB | Bader charges likewise", "nearest_atoms": ["P1 | -0.11 0.92 0.45 | -0.28 0.00 -0.27 | 0.00 0.57 | 2.04 1.35", "B1 | -1.08 -1.24 -0.95 | -0.04 -0.06 -0.03 | 0.00 0.03 | 2.25 2.26", "N1 | -1.23 -2.81 -0.94 | -0.02 -0.04 -0.04 | 0.00 0.00 | -2.33 -2.34", "N2 | -0.29 -0.76 -2.28 | -0.01 -0.03 -0.03 | 0.00 0.01 | -2.33 -2.32", "N3 | -0.32 -0.77 0.39 | -0.10 -0.01 -0.09 | 0.00 0.05 | -2.23 -2.26", "N4 | -2.55 -0.56 -0.96 | -0.06 -0.08 -0.03 | 0.00 0.03 | -2.33 -2.33", "N5 | 0.92 1.30 1.89 | 0.40 0.11 0.21 | 0.00 0.08 | -2.25 -2.26", "N6 | 0.95 1.32 -0.90 | -0.03 0.00 -0.04 | 0.00 0.07 | -2.28 -2.28", "N7 | 2.65 -0.78 0.52 | 0.00 -0.02 -0.02 | 0.00 0.00 | -2.31 -2.31", "N8 | 0.19 3.59 0.50 | 0.01 -0.02 0.02 | 0.00 0.00 | -2.38 -2.38", "Si1 | 1.15 0.31 3.29 | 0.07 0.05 0.05 | 0.00 0.01 | 3.18 3.18", "Si2 | 0.97 3.04 1.96 | 0.06 -0.03 0.04 | 0.00 0.01 | 3.18 3.18", "N9 | 1.13 1.26 4.80 | 0.01 0.00 0.09 | 0.00 0.00 | -2.38 -2.40", "Si3 | 1.18 0.33 6.27 | 0.00 -0.01 0.04 | 0.00 0.00 | 3.18 3.19"]}, "curves_in_HSE06": {"columns": "x | Q in u½Å | the cell's energy in eV above its own minimum, of B_Si–P_Si(-2) | of B_Si–P_Si(-3). Brackets mark a point that the curve leaves out, as one charge's electrons are changing their state there or before it, and a dash one that wasn't obtained.", "points": ["-0.52 | -1.66 | 2.673 | (3.905)", "-0.42 | -1.33 | 1.458 | (2.716)", "-0.30 | -0.96 | 0.630 | (1.902)", "-0.22 | -0.70 | 0.300 | (1.571)", "0.00 | 0.00 | 0.000 | (1.192)", "0.25 | 0.79 | 0.205 | 0.826", "0.50 | 1.58 | 0.639 | 0.381", "0.75 | 2.38 | 1.168 | 0.093", "1.00 | 3.17 | 1.746 | 0.000", "1.30 | 4.14 | 2.494 | 0.122", "1.68 | 5.33 | 3.484 | 0.576", "2.09 | 6.61 | 4.655 | 1.395", "2.50 | 7.92 | 6.088 | 2.621"]}, "host_crystal": {"primitive_cell_Å": ["0.0000 0.0000 -2.9061", "3.8027 -6.5865 0.0000", "-7.6055 0.0000 0.0000"], "supercell_matrix": [[0, 2, 1], [0, 1, -1], [-4, -1, 0]], "nearest_image_Å": 13.2, "means_over_directions_in_r²SCAN": {"optical_permittivity": 4.02, "static_permittivity": 7.75, "mean_longitudinal_optical_phonon_meV": 130}, "masses_of_one_band_and_valley_in_HSE06": {"electron": {"density_of_states": 0.71, "harmonic_mean": 0.47}, "hole": {"density_of_states": 1.0, "harmonic_mean": 0.96}}}, "notes_on_the_results": {"notes_with_values_in_HSE06_unless_they_name_another_method": ["In B_Si–P_Si(-2), P has left its site.", "In B_Si–P_Si(-3), P has left its site.", "B_Si–P_Si(-3) is never the lowest charge (a negative U), by at least 0.03 eV: -2 and -4 are equal at 5.59 eV from the valence band's edge.", "In the search for starts this pair at -2 and -3 lay above its separated parts at every Fermi level, so there it isn't bound, and would last only while they can't move.", "In HSE06, DD-r²SCAN, HISS and r²SCAN the level stops moving along the line before it reaches the valence band. An excited state, which an extended curve may follow, or other motions could still take it there, so this doesn't show that holes are captured slowly."]}, "run_times": ["HSE06 relaxation and search for lower electronic states in our DFT code, 3 runs (168 atoms): 17 to 24 s each on one H100.", "HSE06 in our DFT code: both charges' relaxations, the points of both curves, and the searches for lower electronic states (168 atoms): 133 s on one H100.", "HSE06 relaxation of the perfect supercell, and band edges in the primitive cell, in our DFT code (168 atoms): 27 s on one H200.", "HSE06 electron–phonon couplings with the band edges in our DFT code (168 atoms): 71 s on one H100.", "DD-r²SCAN in our DFT code: both charges' relaxations, the points of both curves, and the searches for lower electronic states (168 atoms): 224 s on one H100.", "DD-r²SCAN relaxation of the perfect supercell, and band edges in the primitive cell, in our DFT code (168 atoms): 17 s on one H200.", "HISS in our DFT code: both charges' relaxations, the points of both curves, and the searches for lower electronic states (168 atoms): 181 s on one H100.", "HISS relaxation of the perfect supercell, and band edges in the primitive cell, in our DFT code (168 atoms): 37 s on one H200.", "r²SCAN in our DFT code: both charges' relaxations, the points of both curves, and the searches for lower electronic states (168 atoms): 485 s on 32 vCPUs (AMD EPYC 9755).", "r²SCAN relaxation of the perfect supercell, and band edges in the primitive cell, in our DFT code (168 atoms): 12 s on 32 vCPUs (AMD EPYC)."]}